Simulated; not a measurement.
{"formula": "La2NiAg", "space_group": "P2_1/m", "property": "electric field gradients and quadrupole couplings", "method": {"name": "r²SCAN", "program": "our DFT code", "known_error": "In our tests on 74 crystals, 83 quadrupole couplings of various elements lay typically 10% from the measured ones, and within 25% four times in five, though small ones can be far off."}, "notes": ["The gradients are for atoms at rest. Vzz is the tensor's principal value of largest size. A coupling is the size of eQVzz/h, for the isotope's tabulated quadrupole moment Q (Stone, IAEA, INDC(NDS)-0833, 2021). A site's number counts its element's sites in the structure's order.", "The gradient at Ni is less sure than the known error says. In our repeats of gradients over 0.3 × 10²¹ V/m² that passed our other checks, our DFT code's and VASP's sizes differed by over a quarter at 17 of 48 sites of Ni and 12 of 44 of Ir, against 4% of all others."], "caution": "Some of these results are doubtful; see the notes after them.", "values": {"sites": {"La1": {"Vzz_1e21_V_per_m2": -5.79, "asymmetry": 0.42, "Vzz_axis": "along b", "isotope": "139La", "quadrupole_coupling_size_MHz": 28.9, "highest_NQR_line_MHz": 6.07}, "La2": {"Vzz_1e21_V_per_m2": 5.06, "asymmetry": 0.35, "Vzz_axis": "towards a neighbouring Ag", "isotope": "139La", "quadrupole_coupling_size_MHz": 25.2, "highest_NQR_line_MHz": 5.34}, "Ni": {"Vzz_1e21_V_per_m2": 4.07, "asymmetry": 0.35, "isotope": "61Ni", "quadrupole_coupling_size_MHz": 15.9, "highest_NQR_line_MHz": 8.13}, "Ag": {"Vzz_1e21_V_per_m2": 5.37, "asymmetry": 0.46}}}, "structure": {"cell": {"a": 5.93, "b": 4.54, "c": 8.112, "beta": 108.37}, "sites": [["La", "2e", 0.2305, 0.25, 0.1575], ["La", "2e", 0.2389, 0.25, 0.7203], ["Ni", "2e", 0.6596, 0.25, 0.0353], ["Ag", "2e", 0.657, 0.25, 0.5389]], "relaxed_in": "r²SCAN", "starting_structure": "a guess, made by putting other elements into another crystal's structure, and relaxing or resizing it with learned potentials"}, "ground_state": {"method": "r²SCAN", "program": "our DFT code", "energy_above_hull_meV_per_atom": 4, "magnetic_order": "none"}, "notes_on_the_results": {"notes": ["At Ni and Ag, a coarser mesh of k-points may change the gradient by up to a quarter, or by 0.04 × 10²¹ V/m² where it is small."]}, "run_times": {"this_property": ["Our DFT code, r²SCAN single point with electric field gradients, 2 runs (8 atoms): 42 s (882 k-points) and 49 s (1,960 k-points) on 16 vCPUs (AMD EPYC)."]}}